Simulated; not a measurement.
{"film": "Ir", "face": "Ir(111)", "precursor": "Ir(Me-amd)(CO)2", "co_reactants": ["Zn(C2H5)2"], "abbreviations": {"HMe-amd": "N,N'-dimethylacetamidine, C4H10N2", "Me-amd": "N,N'-dimethylacetamidinate, C4H9N2"}, "about": "A calculated cycle of thermal atomic layer deposition (ALD), in growth on one face of the film itself, so it says nothing of nucleation on another material. Its values are calculated, and use a measurement only where they say so. The precursor and the process may never have been tried, and volatility wasn't calculated. * marks an adsorbed species, (g) a gas and (s) a solid. Formulas show which atoms are joined, and no multiple bonds.", "caveat": "In rev-vdW-DF2's tests of this slab with Cl, CO and an adatom, a finer k-mesh than the energies' moved an energy of adsorption by up to 0.02 eV (1.0%), a wider cell (where the site was the same) by 0.05 eV (2.3%), and more held layers by 0.06 eV (2.9%), where the percentages are of those energies' mean size.", "series": ["Thermal ALD on Ir(111) with Zn(C2H5)2, in which the metal's precursor changes", "Thermal ALD on Ir(111) from Ir(Me-amd)(CO)2, in which the co-reactant changes", "Thermal ALD from Ir(Me-amd)(CO)2 and Zn(C2H5)2, in which the film or its face changes"], "conditions": "Ir(Me-amd)(CO)2 at 10 Pa for 2 s, then Zn(C2H5)2 at 100 Pa for 10 s, each followed by 5 s in vacuum.", "method": {"slab": "The slab was cut from the crystal at rev-vdW-DF2's lattice (a = 3.859 Å), and is 11.1 Å thick, with its lowest 67% of atoms held.", "dft": "Plane-wave PAW DFT in our DFT code. Each adsorbed fragment and each step was calculated alone on a slab about 11 to 14 Å wide. Learned potentials proposed poses and paths, and rev-vdW-DF2 gave the structures and the adsorbates' harmonic vibrations. r²SCAN+rVV10, optB88-vdW and RPBE are single points on those. optB88-vdW is close kin to rev-vdW-DF2, so their agreement shows little. RPBE has no dispersion, and can leave a molecule unbound on those structures, which acts as a false barrier to its landing, so its kinetics means little for bulky precursors.", "network": "The steps were listed by rule: the loss of each ligand, the scissions of small fragments, chosen transfers of H and of ligands, and the ways to volatile products. A step outside that list may be faster. A metal complex or silane that any of our cycles doses is taken only in the pose in which it lands, even where a step makes it on the face. Some have a form that is lower by 0.2 to about 2 eV, so such a step can be far too slow. A larger ligand breaks down only by the one or two routes that a rough search with the learned potential PET-MAD found easiest, and takes H in one order. That choice matters: for one Ru precursor, adding other cycles' carbon fragments cut the growth 7 to 600 times, and the precursor's own deposition thousands of times. The co-reactant by itself runs on all this cycle's steps, which depend on the precursor's ligands, so its own deposit, and whether growth counts as self-limited, can differ greatly between cycles on one face.", "rates": "Harmonic transition-state theory, on the adsorbates' own modes less a saddle's lowest, with those under 50 cm⁻¹ raised to that, and ideal gases with their full entropy. There's no tunnelling, and equivalent paths count once. Diffusion and a molecule's landing in its adsorbed state are assumed to have no barrier. An atom joins or leaves a solid, with no barrier, as a bare adatom. On a flat face a lone one usually lies well above the solid, so the last ligand may leave more easily at a real step or island. A metal atom can also do so with one of the face's O, as at a kink, and in a further run with one halogen. Either can give etching, which may or may not be real. Where DFT's layers of a compound film's own elements, or of Al or Zn, gather into islands, atoms also pass straight between those and the solids, which can speed etching as well as growth, though a step's values are a lone adatom's. Other atoms first have to leave theirs.", "simulation": "Our own mean-field rate equations, with 15 sites a nm² and nothing fitted to measurements, ran from the clean face for up to 100 cycles. Residues can go on building up for thousands, so even a growth that isn't marked as still changing may later fall, or stop. By-products never return, one with a metal, Si or B but no C or H leaves no faster than its vapour pressure in that functional allows (where it isn't also a reactant, and the calculated solids and 100 Pa of O2 can make it up; RPBE's is often many powers of ten above the others', and can give false etching), and the face keeps its structure. In a cycle, residues stay on top and block the face, and a solid that their chemical potentials favour is only noted. The precursor was also run by itself, on the steps that all its cycles on this face share, and once more with its metal's carbides, nitrides, oxides and phosphides free to grow and one atomic layer of the film within reach. Any carbon of its own can also become graphite, with no barrier, in a third such run, and in no other. In those three its own O, and its N except on a nitride, are crowded as its other fragments are. No other solid has a surface of its own, so the model can miss the growth of an oxide that ends a real window. The cycles ended sooner only where they repeated exactly, or were very slow to integrate. Any others are marked as still changing if their deposit varied by over 5% plus 0.005 atoms a nm² in the last 30, unless they swing. A swing's mean can depend on the time steps. Bare foreign adatoms that are under 1e-20 a site name no solid, unless the face also holds islands of them, or bare carbon chains.", "crowding": "A fragment's binding weakens as in DFT's layers of it, or of one with the same two or more atoms other than H, and steeply beyond the densest, which a small cell can make too sharp for a large ligand. Any other, and NH3, is raised by the layer's spreading pressure times its van der Waals footprint, and if it's volatile by at most its binding. Any attraction in DFT's layers is left out, unless single atoms gather into islands. A gas with a calculated vapour pressure counts as volatile above 1e-4 Pa, a sharp switch that can itself start or stop the growth. Only this cycle's own layers lend their curves, so another cycle on this face may crowd the same fragment differently. A molecule that may lie on top of the layer takes almost no room, so one that evaporates slowly can pile up past a layer. A metal complex's saddle is raised as its reactants are, and any other by the mean of its two sides. There are no hydrogen bonds between unlike species, so NH3 and H2O are hindered too much. In 5678 of our rev-vdW-DF2 calculations of a fragment or a saddle in a layer of another, made after this rule was chosen, the mean rise was 0.52 eV, and 0.80 eV by this rule, whose mean error was 0.50 eV (77% of the rises' mean size). 40% of those layers were of O, CO, Cl or F, and 75% on pure metals. A full layer can jam, since a step's products need their whole size in it, which can give a false lack of growth. Growth can be very sensitive to those sizes: making one residue 7% smaller cut one cycle's a hundredfold, and giving fragments that differ only in H their own sizes, in place of one, moved some onsets by over 200 K, in several functionals alike. The model also assumes that H crowds only H, that bare metal atoms crowd only each other, that a co-reactant's own O, N, halogen, Si, B, Al or Zn species crowd only each other (but for O beside a halide or oxide precursor), and that all the rest crowd each other. In DFT's layers those groups do crowd each other. The assumption stands in for a real layer's defects and for reactions on top of it, so the groups' amounts can add up to more than a real face holds. One further run has a single group. Where a layer was calculated in two cells, and its lone fragment binds more strongly in the wider one than in the narrower, that gain is left out, as is any smaller repulsion."}, "checks_against_measurements": ["This model missed our pass mark against published processes (70% of each outcome right, and temperatures within 50 K, better than guessing their median and 75% in order). So did an earlier version, whose cases guided its changes. It ran at its own doses, on flat faces, and is fitted to no case, but wasn't built blind to any. Growth counted, self-limited or not, at any temperature that the paper tried, unless one foreign solid stayed favoured. The figures are rev-vdW-DF2's. Its new cases are too few for a pass. Of 6 processes that grew the metal, it grew it in 3, but all of those are just old cases with one more dose. In 6 that grew an oxide or a nitride, it grew no metal, but nothing else either. For 7 precursors, its temperatures of decomposition were a mean 219 K from the published ones (42% of the absolute temperature; +162 K with its sign), or 120 K (23%; +40 K) if their carbon can become graphite, against 85 K for guessing their median. Many of the published ones are only upper bounds, and one is disputed. On the old cases, which are no test of the changes, it grew the metal in 19 of the 24 that did (RPBE in 4, and rev-vdW-DF2 in 2 if every adsorbate crowds every other), and wrongly in 3 of the 11 that didn't. It was off by 78 K (16%; +58 K) in 18 lowest reported temperatures of growth, against 47 K for guessing, and by 267 K (50%; +255 K) in 8 of decomposition, or 126 K (24%; +37 K) with graphite, against 86 K. Temperatures outside 50 to 650 °C count as those ends, and without graphite 9 of the 15 precursors didn't decompose below 650 °C. Most of the processes that grew the metal burn the ligands of Ru, Rh or Ir, and none confirms the model's growth from a chloride, or of a silicide or an aluminide.", "Against the tabulated enthalpies of 26 whole reactions of 12 precursors (halides, carbonyls and RuO₄), for each molecule of precursor, the mean absolute error was 1.57 eV (47% of the mean size) in rev-vdW-DF2, 1.59 (47%) in r²SCAN+rVV10, 1.94 (57%) in optB88-vdW and 1.76 (52%) in RPBE. Every one was too far uphill in every method, so the methods' spread doesn't show this error. VASP repeated three of them in all but RPBE, and was a further 0.05 to 0.36 eV uphill (2% to 13% of the error). In rev-vdW-DF2, 93 differences between them of over 0.3 eV (5.1 on average) were 15% off, and 95% had the right sign. So rev-vdW-DF2 missed our pass mark (0.5 eV and 15%). For 3 that burn two precursors' ligands, the mean absolute error was 5.53 eV (8.9% of the mean size) in rev-vdW-DF2, 4.46 (7.1%) in r²SCAN+rVV10, 5.67 (9.1%) in optB88-vdW and 4.88 (7.8%) in RPBE. So rev-vdW-DF2 missed our pass mark (the same).", "Against 15 barriers of small molecules on Ru, Rh, Ir and NiAl, derived from measurements (three are those of functionals that match molecular beams, one of them RPBE), the mean absolute error was 0.41 eV (46% of the mean size) in rev-vdW-DF2, 0.50 (55%) in r²SCAN+rVV10, 0.35 (39%) in optB88-vdW and 0.16 (18%) in RPBE. On average rev-vdW-DF2 put the 7 from the gas 0.56 eV (77%) too low, the 5 splittings on the surface 0.29 eV (31%) too low and the 3 recombinations 0.28 eV (22%) too high. In rev-vdW-DF2, 29 differences between them of over 0.2 eV (0.87 on average) were 58% off, and 86% had the right sign. So rev-vdW-DF2 missed our pass mark (0.2 eV and 25%, with differences under 50% off and 85% right in sign). RPBE met it. Trends between faces are barely tested. No measured case had a halogen, a precursor or a large ligand, or was on Mo or a silicide.", "Against 9 binding energies of H, O and small molecules on Ru, Rh and Ir, derived from measurements, the mean absolute error was 0.33 eV (29% of the mean size) in rev-vdW-DF2, 0.49 (43%) in r²SCAN+rVV10, 0.33 (29%) in optB88-vdW and 0.29 (25%) in RPBE. In rev-vdW-DF2, all of them were too strong. RPBE's error is mostly that of NH₃ and two alkanes, which it binds too weakly or not at all. In rev-vdW-DF2, 7 differences between them of over 0.2 eV (0.61 on average) were 25% off, and 100% had the right sign. So rev-vdW-DF2 missed our pass mark (0.2 eV and 25%, with differences under 50% off and 85% right in sign). Trends between faces are barely tested. No measured case had a halogen, a precursor or a large ligand, or was on Mo or a compound."], "this_network": {"fragments": 87, "steps": {"with a saddle": 131, "with no saddle on their lowest proposed path": 3, "with an estimated top": 1}, "layers": 19}, "how_steps_are_given": "Each functional's list is the reaction energy and the barrier (electronic, in eV), and log10 of the rate constant per second at 200, 300 and 400 °C. All are for the bare face, and count from reactants that lie apart, so crowding changes them. A rate is the constant times each reactant's coverage, and a landing's is for one site at its dose's pressure. The bonds and the prefactor are rev-vdW-DF2's, and the prefactor goes with the electronic barrier at 300 °C. The lists of fastest steps rank only scissions, chosen transfers and desorption, and not additions or most other reverse steps, which may be faster.", "cycle": {"simulation": "rev-vdW-DF2's at 275 °C", "outcome": "growth, with solid C favoured; the deposit rises steeply with a longer dose of Ir(Me-amd)(CO)2, to several layers", "its last cycle's balance for each Ir atom, to two figures, without traces but with side reactions, which an endless supply of gas can make huge": "Ir(Me-amd)(CO)2(g) + 2300 Zn(C2H5)2(g) → Ir(s) + 0.51 Zn(Me-amd)(C2H5)(g) + 2300 Zn(g) + 0.37 CH3NC(CH3)NCH2(g) + 0.12 CH3CN(g) + 3000 C2H4(g) + 1300 C2H6(g) + 140 C2H2(g) + 0.12 HCN(g) + 2 CO(g) + 1100 H2(g)", "doubt": "For its gases to leave at 275 °C, the model's crowding has to weaken their binding: C2H2's by at least 1.0 eV and CH3NC(CH3)NCH2's by at least 1.0 eV. On a real face they may stay, or react in another way.", "route": "One closed route along that cycle's net flows, for one unit of Ir. Others run beside it, so its net reaction needn't be the balance. On balance this route takes up no Zn(C2H5)2.", "net": {"reaction": "Ir(Me-amd)(CO)2(g) → Ir(s) + CH3NC(CH3)NCH2(g) + 2 CO(g) + 1/2 H2(g)", "electronic energy, and free energy at 200, 300 and 400 °C with each gas at 1 bar, in eV": {"rev-vdW-DF2": [2.55, 0.64, 0.3, -0.04], "r²SCAN+rVV10": [2.72, 0.8, 0.46, 0.12], "optB88-vdW": [2.55, 0.63, 0.29, -0.05], "RPBE": [2.53, 0.61, 0.27, -0.07]}, "agreement": "The functionals agree on the sign at 300 °C, where they differ by up to 0.19 eV, or 58% of its mean size.", "by_other_methods": {"about": "Enthalpy at 298 K, partly from measurement. The gases and the solid's free atoms are in each method, in Gaussians, with rev-vdW-DF2's vibrations. The atoms condense by their elements' measured enthalpies of sublimation (CRC Handbook, 2000), and a compound forms from its elements in rev-vdW-DF2. It has no spin–orbit coupling, whose lowering of a heavy atom would put deposition further downhill. No rate or simulation uses it. Against the tabulated enthalpies of 12 reductions of gaseous halides and oxides by H₂, the mean absolute error was 0.46 eV (20% of the mean size) in ωB97M-V, 0.55 (23%) in ωB97M(2) and 0.35 (15%) in CCSD(T). So ωB97M-V missed our pass mark (0.5 eV and 15%). On the 26 reactions by which the slabs' methods were checked, the mean absolute error was 0.72 eV (21% of the mean size) in ωB97M-V, 0.85 (25%) in ωB97M(2) and 0.32 (9.4%) in CCSD(T). On the 3 that burn ligands, the mean absolute error was 1.68 eV (2.7% of the mean size) in ωB97M-V, 1.68 (2.7%) in ωB97M(2) and 0.32 (2.1%) in CCSD(T) (on the 1 that gave a value). No scored case had Rh or Ir.", "enthalpy_at_25_°C_eV": {"CCSD(T)": 2.01, "ωB97M-V": 1.7, "ωB97M(2)": 2.52}}}, "doses": [{"dose": "Ir(Me-amd)(CO)2", "sum": "Ir(Me-amd)(CO)2(g) → Ir(s) + CH3NC(CH3)NCH2(g) + 2 CO(g) + 1/2 H2(g)", "steps": [{"step": "Ir(Me-amd)(CO)2(g) → Ir(Me-amd)(CO)2*", "rev-vdW-DF2": [-3.39, 0.0, 3.6, 3.6, 3.6], "r²SCAN+rVV10": [-3.96, 0.0, 3.6, 3.6, 3.6], "optB88-vdW": [-3.36, 0.0, 3.6, 3.6, 3.6], "RPBE": [-1.46, 0.0, 3.6, 3.6, 3.6]}, {"step": "Ir(Me-amd)(CO)2* → Ir(CH3NC(CH3)NCH2)(CO)2* + H*", "rev-vdW-DF2": [-0.35, 0.47, 6.1, 6.7, 7.1], "r²SCAN+rVV10": [-0.49, 0.4, 6.9, 7.3, 7.6], "optB88-vdW": [-0.21, 0.52, 5.6, 6.3, 6.8], "RPBE": [0.4, 1.27, -2.5, -0.4, 1.1], "bonds_at_the_saddle": "C–H 1.64 Å", "log10_prefactor": 10.8}, {"step": "Ir(CH3NC(CH3)NCH2)(CO)2* → Ir(CO)2* + CH3NC(CH3)NCH2*", "rev-vdW-DF2": [-0.12, 0.28, 9.3, 9.9, 10.2], "r²SCAN+rVV10": [-0.11, 0.29, 9.2, 9.7, 10.1], "optB88-vdW": [-0.2, 0.27, 9.4, 10.0, 10.3], "RPBE": [-0.58, 0.25, 9.6, 10.1, 10.5], "bonds_at_the_saddle": "Ir–C 2.21 Å", "log10_prefactor": 12.3}, {"step": "CH3NC(CH3)NCH2* → CH3NC(CH3)NCH2(g)", "rev-vdW-DF2": [3.32, 3.32, -14.9, -9.0, -4.8], "r²SCAN+rVV10": [3.77, 3.77, -19.8, -13.0, -8.2], "optB88-vdW": [3.23, 3.23, -13.9, -8.1, -4.1], "RPBE": [1.62, 1.62, 3.2, 6.0, 8.0], "log10_prefactor": 20.2}, {"step": "Ir(CO)2* → Ir(CO)* + CO*", "rev-vdW-DF2": [-0.04, 0.29, 9.3, 9.8, 10.2], "r²SCAN+rVV10": [-0.11, 0.22, 10.0, 10.4, 10.7], "optB88-vdW": [-0.03, 0.3, 9.2, 9.7, 10.1], "RPBE": [0.04, 0.43, 7.8, 8.6, 9.2], "bonds_at_the_saddle": "Ir–C 2.98 Å", "log10_prefactor": 12.4}, {"step": "Ir(CO)* → Ir* + CO*", "rev-vdW-DF2": [0.11, 0.48, 7.4, 8.2, 8.8], "r²SCAN+rVV10": [0.08, 0.45, 7.6, 8.4, 9.0], "optB88-vdW": [0.12, 0.52, 6.9, 7.9, 8.5], "RPBE": [0.26, 0.73, 4.7, 6.0, 7.0], "bonds_at_the_saddle": "Ir–C 2.27 Å", "log10_prefactor": 12.4}, {"step": "CO* → CO(g)", "times": "2", "rev-vdW-DF2": [2.18, 2.18, -6.5, -2.7, 0.0], "r²SCAN+rVV10": [2.43, 2.43, -9.2, -4.8, -1.8], "optB88-vdW": [2.13, 2.13, -6.0, -2.3, 0.4], "RPBE": [1.8, 1.8, -2.5, 0.7, 2.9], "log10_prefactor": 16.5}, {"step": "2 H* → H2*", "times": "1/2", "rev-vdW-DF2": [0.96, 1.01, 4.0, 6.0, 7.3], "r²SCAN+rVV10": [1.18, 1.19, 2.2, 4.4, 6.0], "optB88-vdW": [0.88, 0.95, 4.7, 6.5, 7.8], "RPBE": [0.77, 0.93, 4.9, 6.7, 7.9], "bonds_at_the_saddle": "H–H 0.76 Å", "log10_prefactor": 14.9}, {"step": "H2* → H2(g)", "times": "1/2", "rev-vdW-DF2": [0.05, 0.05, 11.1, 11.0, 11.0], "r²SCAN+rVV10": [0.06, 0.06, 11.0, 10.9, 10.9], "optB88-vdW": [0.06, 0.06, 11.0, 10.9, 10.9], "RPBE": [-0.02, 0.0, 11.8, 11.6, 11.5], "log10_prefactor": 11.4}, {"step": "Ir* → Ir(s)", "reaction_energy_eV": {"rev-vdW-DF2": -1.83, "r²SCAN+rVV10": -1.93, "optB88-vdW": -1.73, "RPBE": -1.72}}]}]}, "competing_reactions": {"fastest_steps_of_each_reactant_and_ligand": {"Ir(Me-amd)(CO)2*": [{"step": "Ir(Me-amd)(CO)2* → Ir(Me-amd)(CO)* + CO*", "rev-vdW-DF2": [-0.36, 0.07, 8.9, 9.0, 9.0], "r²SCAN+rVV10": [-0.52, 0.0, 10.0, 9.9, 9.8], "optB88-vdW": [-0.37, 0.14, 8.1, 8.3, 8.4], "RPBE": [0.11, 0.82, 0.9, 2.3, 3.4], "bonds_at_the_saddle": "Ir–C 2.39 Å", "log10_prefactor": 9.5}, {"step": "Ir(Me-amd)(CO)2* → Ir(CO)2* + Me-amd*", "note": "Its top is the highest of several saddles.", "rev-vdW-DF2": [-0.12, 0.31, 7.0, 7.6, 8.0], "r²SCAN+rVV10": [-0.17, 0.24, 7.7, 8.2, 8.5], "optB88-vdW": [-0.16, 0.33, 6.8, 7.4, 7.9], "RPBE": [-0.07, 0.81, 1.7, 3.2, 4.3], "bonds_at_the_saddle": "Ir–N 2.21 Å", "log10_prefactor": 10.3}, {"step": "Ir(Me-amd)(CO)2* → Ir(CH3NC(CH3)NCH2)(CO)2* + H*", "values": "as above"}, {"step": "Ir(Me-amd)(CO)2* → Ir(Me-amd)(CO)2(g)", "rev-vdW-DF2": [3.39, 3.39, -16.7, -10.5, -6.2], "r²SCAN+rVV10": [3.96, 3.96, -22.7, -15.5, -10.4], "optB88-vdW": [3.36, 3.36, -16.3, -10.2, -6.0], "RPBE": [1.46, 1.46, 3.9, 6.5, 8.3], "log10_prefactor": 19.3}], "Zn(C2H5)2*": [{"step": "Zn(C2H5)2* → Zn(C2H5)* + C2H5*", "note": "In DFT further bonds parted beyond its top.", "rev-vdW-DF2": [-0.72, 0.03, 12.2, 12.2, 12.3], "r²SCAN+rVV10": [-0.47, 0.11, 11.4, 11.6, 11.7], "optB88-vdW": [-0.82, 0.01, 12.4, 12.4, 12.4], "RPBE": [-1.34, 0.03, 12.2, 12.3, 12.3], "bonds_at_the_saddle": "Zn–C 2.75 Å", "log10_prefactor": 12.5}, {"step": "Zn(C2H5)2* → Zn(C2H5)2(g)", "rev-vdW-DF2": [1.87, 1.87, -1.2, 2.2, 4.6], "r²SCAN+rVV10": [2.52, 2.52, -8.1, -3.5, -0.3], "optB88-vdW": [1.81, 1.81, -0.5, 2.8, 5.1], "RPBE": [0.04, 0.04, 13.0, 13.1, 13.1], "log10_prefactor": 18.7}], "Me-amd*": [{"step": "Me-amd* → CH3NC(CH3)NCH2* + H*", "rev-vdW-DF2": [-0.35, 0.68, 7.0, 8.0, 8.8], "r²SCAN+rVV10": [-0.44, 0.63, 7.5, 8.5, 9.2], "optB88-vdW": [-0.25, 0.82, 5.5, 6.8, 7.7], "RPBE": [-0.11, 0.92, 4.4, 5.9, 7.0], "bonds_at_the_saddle": "C–H 1.41 Å", "log10_prefactor": 14.0}], "CO*": [{"step": "CO* → CO(g)", "values": "as above"}, {"step": "CO* → C* + O*", "rev-vdW-DF2": [1.25, 3.12, -20.5, -14.8, -10.8], "r²SCAN+rVV10": [1.18, 3.24, -21.8, -15.9, -11.8], "optB88-vdW": [1.36, 3.23, -21.7, -15.8, -11.7], "RPBE": [1.66, 3.49, -24.5, -18.1, -13.6], "bonds_at_the_saddle": "C–O 1.82 Å", "log10_prefactor": 12.6}], "C2H5*": [{"step": "C2H5* → CH3CH* + H*", "rev-vdW-DF2": [-0.16, 0.33, 10.2, 10.6, 10.9], "r²SCAN+rVV10": [-0.24, 0.26, 11.0, 11.3, 11.5], "optB88-vdW": [-0.07, 0.44, 9.0, 9.6, 10.1], "RPBE": [-0.01, 0.45, 8.9, 9.6, 10.0], "bonds_at_the_saddle": "C–H 1.48 Å", "log10_prefactor": 13.5}, {"step": "C2H5* → C2H4* + H*", "rev-vdW-DF2": [-0.31, 0.41, 9.2, 9.8, 10.2], "r²SCAN+rVV10": [-0.38, 0.36, 9.7, 10.2, 10.6], "optB88-vdW": [-0.25, 0.52, 8.0, 8.8, 9.4], "RPBE": [-0.13, 0.57, 7.4, 8.3, 8.9], "bonds_at_the_saddle": "C–H 1.51 Å", "log10_prefactor": 13.4}, {"step": "C2H5* → CH2* + CH3*", "rev-vdW-DF2": [0.11, 1.4, -1.2, 1.3, 3.1], "r²SCAN+rVV10": [0.05, 1.41, -1.3, 1.2, 3.0], "optB88-vdW": [0.16, 1.5, -2.3, 0.5, 2.4], "RPBE": [0.23, 1.57, -3.0, -0.1, 1.9], "bonds_at_the_saddle": "C–C 1.88 Å", "log10_prefactor": 13.6}]}, "the_precursor_alone": {"about": "One dose and purge of the precursor on the clean face at 400 °C, in rev-vdW-DF2's simulation.", "gases_given_off_less_taken_up_per_nm2": {"CO(g)": 350, "Ir(Me-amd)(CO)2(g)": -180, "H2(g)": 150, "CH3NC(CH3)NCH2(g)": 140, "HCN(g)": 39, "CH3CN(g)": 38, "C2H2(g)": 16}, "left_on_each_nm2": {"C*": 3.0, "CH*": 1.3, "C2*": 1.0, "CHC*": 0.31}, "one_of_its_routes": "Ir(Me-amd)(CO)2(g) → Ir(s) + CH3NC(CH3)NCH2(g) + 2 CO(g) + 1/2 H2(g)", "steps": [{"step": "Ir(Me-amd)(CO)2(g) → Ir(Me-amd)(CO)2*", "values": "as above"}, {"step": "Ir(Me-amd)(CO)2* → Ir(Me-amd)(CO)* + CO*", "values": "as above"}, {"step": "Ir(Me-amd)(CO)* → Ir(Me-amd)* + CO*", "rev-vdW-DF2": [0.04, 0.57, 8.9, 9.9, 10.7], "r²SCAN+rVV10": [0.1, 0.67, 7.8, 9.1, 10.0], "optB88-vdW": [0.02, 0.54, 9.3, 10.3, 11.0], "RPBE": [-0.7, 0.0, 13.0, 13.1, 13.1], "bonds_at_the_saddle": "Ir–C 2.47 Å", "log10_prefactor": 15.0}, {"step": "Ir(Me-amd)* → Ir* + Me-amd*", "rev-vdW-DF2": [0.26, 0.58, 4.8, 5.9, 6.6], "r²SCAN+rVV10": [0.22, 0.55, 5.0, 6.0, 6.8], "optB88-vdW": [0.27, 0.55, 5.0, 6.0, 6.8], "RPBE": [0.82, 1.25, -2.4, -0.1, 1.6], "bonds_at_the_saddle": "Ir–N 2.60 Å", "log10_prefactor": 10.9}, {"step": "Me-amd* → CH3NC(CH3)NCH2* + H*", "values": "as above"}, {"step": "CH3NC(CH3)NCH2* → CH3NC(CH3)NCH2(g)", "values": "as above"}, {"step": "CO* → CO(g)", "times": "2", "values": "as above"}, {"step": "2 H* → H2*", "times": "1/2", "values": "as above"}, {"step": "H2* → H2(g)", "times": "1/2", "values": "as above"}, {"step": "Ir* → Ir(s)", "values": "as above"}]}, "by_thermodynamics": {"about": "Each reactant's most favourable overall reaction by itself or with the film, whatever its rate, among the calculated solids and this network's gases, by rev-vdW-DF2's free energy at 300 °C.", "Ir(Me-amd)(CO)2": {"reaction": "Ir(Me-amd)(CO)2(g) → Ir(s) + 11/4 C(s) + CO2(g) + N2(g) + 9/4 CH4(g)", "electronic energy, and free energy at 200, 300 and 400 °C with each gas at 1 bar, in eV": {"rev-vdW-DF2": [-2.71, -4.66, -5.02, -5.37], "r²SCAN+rVV10": [-2.84, -4.79, -5.15, -5.5], "optB88-vdW": [-2.67, -4.62, -4.98, -5.33], "RPBE": [-2.54, -4.49, -4.85, -5.2]}, "agreement": "The functionals agree on the sign at 300 °C, where they differ by up to 0.30 eV, or 6% of its mean size."}, "Zn(C2H5)2": {"reaction": "2/11 Ir(s) + Zn(C2H5)2(g) → 1/11 Ir2Zn11(s) + 3/2 C(s) + 5/2 CH4(g)", "electronic energy, and free energy at 200, 300 and 400 °C with each gas at 1 bar, in eV": {"rev-vdW-DF2": [-2.48, -3.25, -3.39, -3.53], "r²SCAN+rVV10": [-2.74, -3.51, -3.65, -3.79], "optB88-vdW": [-2.48, -3.25, -3.39, -3.52], "RPBE": [-2.07, -2.83, -2.97, -3.11]}, "agreement": "The functionals agree on the sign at 300 °C, where they differ by up to 0.68 eV, or 20% of its mean size."}}, "decomposition_in_the_gas": {"method": "Single points in Gaussian bases in our DFT code, on PBE0-D3(BJ) structures, for the single steps that a search with the learned potential OrbMol-v2 found likeliest. Saddles have transition-state theory's rates, and bonds that break without one a ceiling, from rejoining at every collision. The rates are for 10 Pa of the vapour in 100 Pa of N2, and are forward ones alone, so less is lost where the products rejoin. Surfaces, chains and routes of several steps aren't counted, and can be far faster. Against 5 measured rates of silanes' and aluminium alkyls' eliminations at high pressure, the rates were off by a mean factor of 18.1 in ωB97M-V, 19.8 in PBE0-D3(BJ) and 86.0 in r²SCAN-D4. As free-energy barriers, in ωB97M-V, 8 differences between them of over 0.2 eV (0.68 on average) were 29% off, and 100% had the right sign. So ωB97M-V missed our pass mark (tenfold, with differences under 50% off and 85% right in sign). No transition metal's rate was checked, nor the slowing at low pressure. These rates aren't in the simulation.", "Ir(Me-amd)(CO)2": {"fastest_at_400_°C": "Ir(Me-amd)(CO)2 → Ir(Me-amd)(CO) + CO", "log10 of a ceiling on the calculated channels' forward rate per second at 200, 300 and 400 °C": {"ωB97M-V": [-10.6, -5.5, -1.9], "PBE0-D3(BJ)": [-13.8, -8.2, -4.2], "r²SCAN-D4": [-14.9, -9.1, -5.0], "ωB97M(2)": [-12.5, -7.1, -3.3], "CCSD(T)": [-11.4, -6.2, -2.5]}}, "Zn(C2H5)2": {"fastest_at_400_°C": "Zn(C2H5)2 → Zn(C2H5) + C2H5", "doubts": ["The total lacks Zn(C2H5)2 → Zn(CH3CH) + C2H6, which has no rate but may be faster."], "log10 of a ceiling on the calculated channels' forward rate per second at 200, 300 and 400 °C": {"ωB97M-V": [-8.5, -4.7, -1.7], "PBE0-D3(BJ)": [-8.0, -4.0, -0.7], "r²SCAN-D4": [-6.4, -2.9, 0.0], "ωB97M(2)": [-8.7, -5.0, -2.1], "CCSD(T)": [-8.4, -4.7, -2.1]}}}}, "simulated_growth": {"about": "Simulated every 25 °C. Growth is the metal's atoms a nm² in the last cycle, and counts from 0.15. It's unlimited, as in chemical vapour deposition, if it's over 30 or if a dose of the precursor by itself still deposits over a quarter as much after 200 to 1,900 s of it, on the shared steps, which lack any traps or routes that this cycle's add. That deposit may then still be changing, by tenfold or more. What one reactant deposits otherwise is named at about that share, and etching is a net loss of the metal. Such rates assume an endless supply of gas. Self-limited growth needn't be saturated, since the cycle may clear the residues that stop a reactant by itself. A window is where growth is self-limited, the metal's share of the deposit is within 9 at.% of the film's, the precursor doesn't go on depositing with its residues, and no foreign solid is named. One is named only if it's favoured at the end of every dose (in unlimited growth, of the precursor's), among the elements and the incomplete set of compounds, nearly all binary, that were calculated. The face also has to hold over one atom a nm² of each of its foreign elements, even if only in whole ligands, so a solid may be favoured within a window too. Of several, the one that gains most for each of its atoms is named, though another may be more stable. Wherever growth passed those tests as self-limited, up to five cycles were also run with the precursor's dose 100 times as long, and likewise with that of any co-reactant with Al or Zn. The precursor's part of a deposit is its metal, and that co-reactant's is all the rest. Unless that part was then under 4.5 atoms a nm², or under 7.5 times the usual growth, whole runs followed with the dose 10 and 100 times as long, and one that swings gives its mean. A rise from one length to the next is steep if each usual dose's length adds over 0.15 atoms a nm², and over a quarter of the usual growth. Growth doesn't count as self-limited where that part passes 45 atoms a nm² (80 for the precursor on a metal, with a co-reactant of Si or B, or with one of Al or Zn where the precursor alone deposits under 0.15) with or after a steep rise, even if it then levels off. Where the hundredfold dose gave under 45, but over 13.5 and over 22.5 times the usual growth, a dose 1,000 times as long was run too, which counts only if its own rise is steep. All those runs start from the clean face, which a longer dose can poison sooner, so a rise can be missed. The amounts are given up to 400 °C, and not for the further runs. All four functionals put every checked deposition from a halide, a carbonyl or RuO4 too far uphill, by about half of its enthalpy's mean size, so a lack of growth, or etching, may be false even where they agree.", "doubt": "The precursor's carbon has no sink in the model's main runs, so any that stays shuts the face, and limits the growth by assumption. A lack of deposition by the precursor alone, or a window's upper end, is therefore no sign that it's stable. In the other limit, if its carbon can also become graphite with no barrier, which may be too easy, the precursor alone first goes on depositing at 175 °C in rev-vdW-DF2. Only bare C atoms and chains become graphite, so any other fragments can jam the face, and delay that by over 100 K. Zn leaves as fast as its vapour pressure in the model allows at 50 °C in rev-vdW-DF2; 200 to 650 °C in r²SCAN+rVV10. That rate is an upper bound, and the pressure can be several powers of ten off, so any etching, onset or end of growth there is unsure.", "rev-vdW-DF2": {"outcomes": {"50 to 225 °C": "no growth of Ir, with solid C favoured", "250 °C": "unlimited growth, with solid C favoured", "275 °C": "growth, with solid C favoured; the deposit rises steeply with a longer dose of Ir(Me-amd)(CO)2, to several layers", "300 to 650 °C": "unlimited growth, with solid C favoured"}, "°C": [100, 150, 200, 250, 300, 350, 400], "Ir in a cycle": [0, 0, 0, 0.82, 9.6, 34, 170], "Ir from the precursor alone, with no sink for its carbon": [0.025, 0.022, 0.056, 0.21, 2.4, 26, 170], "Ir from the precursor alone, if its residues can form solids, and its carbon graphite, with no barrier": [0.025, 0.026, 0.55, 5.0, 35, 300, 1600], "atoms a nm² in a cycle with longer doses of Ir(Me-amd)(CO)2": {"275 °C": {"times as long": [1, 10, 100], "Ir": [3.6, 13, 65]}}, "still_changing_in_the_last_cycle": "50 °C", "C left in broken ligands by its first dose": [7.5, 12, 14, 8.9, 11, 11, 7.0], "at_225_°C_where_the_cycles_give_no_growth": {"left_on_each_nm2": {"Zn*": 16, "CH*": 2.6, "CHCNCH*": 2.2, "Zn(C2H5)*": 1.9}, "most_limiting_step": "Ir(Me-amd)(CO)2* → Ir(CH3NC(CH3)NCH2)(CO)2* + H*, in the dose and purge of Ir(Me-amd)(CO)2. Its barrier on the bare face is 0.47 eV. Made ten times faster both ways, it raises the growth a few cycles later from 0.029 to 0.76, the most of 23 tried that pile up no residue. Over the last 20 of 200 more cycles the mean growth is 0.52 with that haste, and 0.04 without."}}, "r²SCAN+rVV10": {"outcomes": {"50 to 75 °C": "no growth of Ir, with solid C favoured", "100 °C": "no growth of Ir, with solid C favoured; the co-reactant by itself, from the clean face, goes on depositing its own metal", "125 to 225 °C": "the cycles deposit an excess of the co-reactant's metal, with solid C favoured; the co-reactant by itself, from the clean face, goes on depositing its own metal", "250 to 625 °C": "unlimited growth, off the film's composition, with solid C favoured; the co-reactant by itself, from the clean face, goes on depositing its own metal", "650 °C": "unlimited growth, with solid C favoured"}, "°C": [100, 150, 200, 250, 300, 350, 400], "Ir in a cycle": [0, 0, 0, 0.25, 1.5, 9.1, 31], "Zn in a cycle": [0.75, 12, 87, 880, 8200, 53000, 240000], "Ir from the precursor alone, with no sink for its carbon": [0.0091, 0.0076, 0.072, 0.11, 0.45, 3.7, 28], "Ir from the precursor alone, if its residues can form solids, and its carbon graphite, with no barrier": [0.0091, 0.008, 0.12, 1.4, 6.5, 52, 450], "atoms from Zn(C2H5)2 alone, in one dose after a long exposure of the clean face": [0.99, 20, 210, 1800, 12000, 59000, 240000], "still_changing_in_the_last_cycle": "50 to 75 °C", "C left in broken ligands by its first dose": [8.1, 9.5, 15, 13, 7.8, 12, 8.5], "at_100_°C_where_the_cycles_give_no_growth": {"left_on_each_nm2": {"Zn*": 16, "Zn(C2H5)*": 4.2, "CH3C*": 3.9, "CHNC(CH3)NC*": 2.0}}}, "optB88-vdW": {"outcomes": {"50 to 200 °C": "no growth of Ir, with solid C favoured", "225 to 650 °C": "unlimited growth, with solid C favoured"}, "°C": [100, 150, 200, 250, 300, 350, 400], "Ir in a cycle": [0, 0, 0.039, 4.1, 35, 140, 400], "Ir from the precursor alone, with no sink for its carbon": [0.03, 0.064, 0.26, 1.4, 19, 120, 400], "Ir from the precursor alone, if its residues can form solids, and its carbon graphite, with no barrier": [0.03, 0.079, 0.9, 8.7, 76, 370, 1100], "still_changing_in_the_last_cycle": "225 °C", "C left in broken ligands by its first dose": [7.2, 12, 13, 9.6, 10, 10, 5.7], "at_200_°C_where_the_cycles_give_no_growth": {"left_on_each_nm2": {"Zn*": 16, "Zn(C2H5)*": 3.8, "CHCNCH*": 3.1, "CH3C*": 1.6}, "most_limiting_step": "Ir(Me-amd)(CO)2* → Ir(CH3NC(CH3)NCH2)(CO)2* + H*, in the dose and purge of Ir(Me-amd)(CO)2. Its barrier on the bare face is 0.52 eV. Made ten times faster both ways, it raises the growth a few cycles later from 0.039 to 0.67, the most of 26 tried that pile up no residue. Over the last 20 of 200 more cycles the mean growth is 0.38 with that haste, and 0.046 without."}}, "RPBE": {"outcomes": {"50 to 650 °C": "no growth of Ir, with solid C favoured"}, "°C": [100, 150, 200, 250, 300, 350, 400], "Ir in a cycle": [0, 0, 0, 0, 0, 0, 0], "Ir from the precursor alone, with no sink for its carbon": [0, 0.019, 0.15, 0.12, 0.051, 0.049, 0.048], "Ir from the precursor alone, if its residues can form solids, and its carbon graphite, with no barrier": [0, 0.019, 0.22, 0.42, 1.0, 0.14, 0.14], "C left in broken ligands by its first dose": [0.17, 0.79, 1.4, 1.4, 1.7, 1.2, 0.97], "at_400_°C_where_the_cycles_give_no_growth": {"left_on_each_nm2": {"C*": 3.9}, "most_limiting_step": "C2H2* → C2H2(g), in the dose and purge of Zn(C2H5)2. Its barrier on the bare face is 2.31 eV. Made ten times faster both ways, it raises the growth a few cycles later from 7.9e-06 to 0.00019, the most of 35 tried that pile up no residue. Over the last 20 of 200 more cycles the mean growth is 0.00019 with that haste, and 7.9e-06 without."}}, "rev-vdW-DF2, if every adsorbate crowds every other": {"50 to 225 °C": "no growth of Ir, with solid C favoured", "250 to 650 °C": "unlimited growth, with solid C favoured"}}, "one_simulated_cycle": {"about": "Cycle 16 of rev-vdW-DF2's simulation at 275 °C, on each nm². Only the largest amounts are given.", "doses": [{"dose": "Ir(Me-amd)(CO)2", "gases_given_off_less_taken_up": {"CO(g)": 7.2, "Ir(Me-amd)(CO)2(g)": -3.6, "H2(g)": 1.7, "CH3NC(CH3)NCH2(g)": 1.3, "CH3CN(g)": 0.4, "C2H2(g)": 0.3, "Zn(g)": 0.095}, "left_after_its_purge": {"Zn*": 14, "CHCNCH*": 3.3, "CH*": 2.0, "Zn(Me-amd)*": 1.8, "CH2C*": 0.06, "CHNC(CH3)NC*": 0.051}}, {"dose": "Zn(C2H5)2", "gases_given_off_less_taken_up": {"C2H4(g)": 11000, "Zn(C2H5)2(g)": -8200, "Zn(g)": 8200, "C2H6(g)": 4800, "H2(g)": 3900, "C2H2(g)": 520, "Zn(Me-amd)(C2H5)(g)": 1.8}, "left_after_its_purge": {"Zn*": 15, "CHCNCH*": 3.0, "CH*": 2.8, "CH2C*": 0.095, "CHC*": 0.08}}]}, "simulated_window_up_to_400_°C": {"rev-vdW-DF2": "none", "r²SCAN+rVV10": "none", "optB88-vdW": "none", "RPBE": "none", "agreement": "No functional has one.", "rev-vdW-DF2, if every adsorbate crowds every other": "none"}}